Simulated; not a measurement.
{"formula": "ScPt5Sb", "space_group": "P4/mmm", "property": "optical response and colour of a metal", "method": {"name": "r²SCAN", "program": "dft", "known_error": "In our tests on 21 metals, its reflectance near 633 nm missed the measured one by 4 percentage points in the median, but by 19 to 28 in copper, TiN and AuAl₂, and in an earlier test by 38 in VN."}, "notes": ["The spectrum is that of independent particles, without local fields or spin–orbit coupling. The free electrons' damping isn't calculated, but taken as 0.1 eV. The transitions between bands are smeared by 0.1 eV, and their lifetimes, which would smooth peaks and dips, are left out.", "A reflectance is a flat surface's at normal incidence, and the colour is that of its mirror reflection in daylight. They and ε are means over polarisations. The film is free-standing and has that mean ε, and the sunlight is AM1.5G. The sphere is far smaller than the wavelength, and a value for a range is a mean over photon energy.", "The lowest plasmon is taken as the first energy at which ε₁ rises through zero with an ε₂ under 2, or under 5 if that zero is sharp. The strongest peak of energy loss can lie far higher. Over 8 eV ε₁ often grazes zero, so the plasmon can be many eV wide, and another zero could have counted. Its energy hasn't been tested against measurement."], "structure": {"cell": {"a": 4.025, "c": 7.475}, "sites": [["Sc", "1a", 0, 0, 0], ["Pt", "1c", 0.5, 0.5, 0], ["Pt", "4i", 0, 0.5, 0.2618], ["Sb", "1d", 0.5, 0.5, 0.5]], "relaxed_in": "r²SCAN", "starting_structure": "a guess, made by putting other elements into another crystal's structure, and relaxing or resizing it with learned potentials"}, "values": {"unscreened_plasma_energy_of_free_electrons_eV": 2.52, "least_unscreened_plasma_energy_over_polarisations_eV": 2.23, "polarisation_of_plasmon_and_onset": "along c", "lowest_plasmon_eV": 11.98, "interband_onset_eV": null, "reflectance_percent": {"450 nm": 64, "550 nm": 67, "633 nm": 63, "650 nm": 63}, "permittivity_at_633_nm": {"ε1": 7.2, "ε2": 44}, "interband_ε2": {"0.5 eV": 29, "0.75 eV": 38, "1 eV": 26, "1.25 eV": 34, "1.5 eV": 46, "2 eV": 45, "3 eV": 17, "5 eV": 8.4}, "colour_CIELAB": {"L*": 85, "a*": -3, "b*": 2, "C*": 3}, "sunlight_absorbed_by_an_opaque_piece_percent": 38, "daylight_through_a_10_nm_film_percent": 10, "width_of_hyperbolic_range_eV": 0.0, "absorption_of_a_small_sphere_in_water_um2_per_um3": {"400 to 700 nm": 9.6, "700 to 1350 nm": 2.2}, "mean_interband_ε2_from_800_to_2500_nm": 34}, "ground_state": {"method": "r²SCAN", "program": "dft", "energy_above_hull_meV_per_atom": 0, "magnetic_order": "none"}, "notes_on_the_results": {"notes": ["The free electrons' plasma energy is 2.52 eV (2.2 across c and 3.0 along c). The plasmon is given for light polarised along c, where the crystal conducts best. That polarisation's ε₁ first rises through zero at 0.36 eV, but with an ε₂ of 20 that is too damped to count as a plasmon. The lowest zero that is sharp, or has little loss, is the plasmon at 11.98 eV.", "Up to 8 eV, the mean ε₂ of the transitions between bands has local peaks of 41 at 0.7 eV and 49 at 1.7 eV. For light polarised along c, the ε₂ of the transitions between bands is already over 1 at 0.3 eV, the lowest energy that is looked at, so no onset is given. A clear window, in which it stays under 1 just above the plasmon, is looked for only where the plasmon lies under 5 eV.", "At 633 nm, depending on the polarisation, it reflects 62% across c and 67% along c, a contrast of 6 points by the unrounded values.", "The absorption of a small sphere of it in water has no strong, clear peak between 0.5 and 5 eV, but rises to 62 μm² per μm³ by 5 eV. The sphere's plasmon needs ε₁ near −3.5 and a small ε₂.", "From 2.02 eV to 2.14 eV, ε₁ is negative for one polarisation and positive for another, and that is the widest of several such stretches. But to count as hyperbolic it has to be larger in size than ε₂ in both, and no such range is 0.05 eV wide. Within that stretch it comes nearest at 2.08 eV, where ε is 4.0 + 42i across c and −5.9 + 55i along c."]}, "run_times": {"this_property": ["r²SCAN single point with independent-particle optics (7 atoms, 486 k-points, 67 empty bands): 28 min on 4 vCPUs (AMD EPYC)."]}}